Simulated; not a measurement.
{"formula": "MgTiPt2Bi2", "space_group": "I-42d", "property": "electric field gradients and quadrupole couplings", "method": {"name": "r²SCAN", "program": "dft", "known_error": "These runs use's own PAW data, which differ from the ground state's."}, "notes": ["Spin–orbit coupling is left out, which can move the gradients at and beside Pt and Bi. In our tests it moved some heavy elements' by next to nothing, and Bi's in Bi₂Se₃ by over half."], "caution": "Some of these results are doubtful; see the notes after them.", "structure": {"cell": {"a": 6.382, "c": 12.836}, "sites": [["Mg", "4a", 0, 0, 0], ["Ti", "4b", 0, 0, 0.5], ["Pt", "8d", 0.2745, 0.25, 0.125], ["Bi", "8c", 0, 0, 0.2423]], "relaxed_in": "r²SCAN", "starting_structure": "a calculated one from the Open Quantum Materials Database"}, "values": {"sites": {"Mg": {"Vzz_1e21_V_per_m2": 0.13, "asymmetry": 0.0, "isotope": "25Mg", "quadrupole_coupling_size_MHz": 0.614, "highest_NQR_line_MHz": 0.184}, "Ti": {"Vzz_1e21_V_per_m2": -0.6, "asymmetry": 0.0, "isotope": "49Ti", "quadrupole_coupling_size_MHz": 3.59, "highest_NQR_line_MHz": 0.769}, "Pt": {"Vzz_1e21_V_per_m2": null}, "Bi": {"Vzz_1e21_V_per_m2": -9.12, "asymmetry": 0.57, "Vzz_axis": "at right angles to c", "isotope": "209Bi", "quadrupole_coupling_size_MHz": 93.1, "highest_NQR_line_MHz": 15.1}}}, "ground_state": {"method": "r²SCAN", "program": "dft", "energy_above_hull_meV_per_atom": 4, "magnetic_order": "none"}, "notes_on_the_results": {"notes": ["The gradients are for atoms at rest. Vzz is the tensor's principal value of largest size. A coupling is the size of eQVzz/h, for the isotope's tabulated quadrupole moment Q (Stone, IAEA, INDC(NDS)-0833, 2021, and for Bi arXiv:2503.19488).", "In 10²¹ V/m², Vzz comes out as +6.89 (asymmetry 0.90) at Pt. That isn't given as a value, since it's what is left of large parts that cancel, on which our codes have disagreed.", "By Löwdin's projections in the DFT code, Bi's p orbital along the axis of Vzz holds 1.27 electrons, and the two across it 1.27 each on average. These counts move charge from anions to cations, so they compare only between sites with like neighbours, and to about 0.03 electron. In our tests an imbalance of under 0.2 electron followed the gradient poorly.", "At Mg and Ti, a coarser mesh of k-points may change the gradient by up to a quarter, or by 0.04 × 10²¹ V/m² where it is small.", "Where the asymmetry is near 1, Vzz's sign and axis say little.", "The remaining notes are on the crystal's structure and ground state.", "The ground state's bands, in r²SCAN, touch or overlap only slightly, and that functional can close a real gap."]}, "run_times": {"this_property": ["r²SCAN single point with electric field gradients (12 atoms, 800 k-points): 2.8 min on 4 vCPUs (Intel Xeon).", "r²SCAN single point with electric field gradients on a coarser k-mesh as a check (12 atoms, 392 k-points): 64 s on 4 vCPUs (Intel Xeon).", "r²SCAN single point (12 atoms, 147 k-points): 19 s on 4 vCPUs (AMD EPYC).", "Together these used 17 vCPU-minutes."]}}